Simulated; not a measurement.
{"formula": "Ti2Ag3", "space_group": "P4/nmm", "property": "optical response and colour of a metal", "method": {"name": "r²SCAN", "program": "dft", "known_error": "In our tests on 21 metals, its reflectance near 633 nm missed the measured one by 4 percentage points in the median, but by 19 to 28 in copper, TiN and AuAl₂, and in an earlier test by 38 in VN."}, "notes": ["The spectrum is that of independent particles, without local fields or spin–orbit coupling. The free electrons' damping isn't calculated, but taken as 0.1 eV. The transitions between bands are smeared by 0.1 eV, and their lifetimes, which would smooth peaks and dips, are left out.", "A reflectance is a flat surface's at normal incidence, and the colour is that of its mirror reflection in daylight. They and ε are means over polarisations. The film is free-standing and has that mean ε, and the sunlight is AM1.5G. The sphere is far smaller than the wavelength, and a value for a range is a mean over photon energy.", "r²SCAN puts the filled d bands of Ag too high, so any transitions from them begin too low, in a true metal by some tenths of an eV. These are the figures of the magnetic order that is given, and can change much with that order. The plasma energy and colour can be far off if the moments are false.", "The lowest plasmon is taken as the first energy at which ε₁ rises through zero with an ε₂ under 2, or under 5 if that zero is sharp. The strongest peak of energy loss can lie far higher. Over 8 eV ε₁ often grazes zero, so the plasmon can be many eV wide, and another zero could have counted. Its energy hasn't been tested against measurement.", "The remaining notes are on the crystal's structure and ground state.", "r²SCAN can give a metal moments that are too large, or that the real one lacks, and can choose the wrong order."], "structure": {"origin_choice": 2, "cell": {"a": 3.337, "c": 15.177}, "sites": [["Ti", "2c", 0.25, 0.25, 0.0523], ["Ti", "2c", 0.25, 0.25, 0.6489], ["Ag", "2c", 0.25, 0.25, 0.253], ["Ag", "2c", 0.25, 0.25, 0.4503], ["Ag", "2c", 0.25, 0.25, 0.8481]], "relaxed_in": "r²SCAN", "starting_structure": "a guess, made by putting other elements into another crystal's structure, and relaxing or resizing it with learned potentials"}, "values": {"unscreened_plasma_energy_of_free_electrons_eV": 2.89, "least_unscreened_plasma_energy_over_polarisations_eV": 1.76, "polarisation_of_plasmon_and_onset": "across c", "lowest_plasmon_eV": 10.76, "interband_onset_eV": null, "reflectance_percent": {"450 nm": 45, "550 nm": 52, "633 nm": 58, "650 nm": 58}, "permittivity_at_633_nm": {"ε1": -3.1, "ε2": 21}, "interband_ε2": {"0.5 eV": 35, "0.75 eV": 35, "1 eV": 32, "1.25 eV": 34, "1.5 eV": 31, "2 eV": 20, "3 eV": 12, "5 eV": 9.6}, "plasmonic_quality_−ε1/ε2_at_633_nm": 0.15, "colour_CIELAB": {"L*": 78, "a*": 1, "b*": 8, "C*": 8}, "sunlight_absorbed_by_an_opaque_piece_percent": 45, "daylight_through_a_10_nm_film_percent": 27, "width_of_hyperbolic_range_eV": 0.0, "absorption_of_a_small_sphere_in_water_um2_per_um3": {"400 to 700 nm": 17, "700 to 1350 nm": 4.4}, "mean_interband_ε2_from_800_to_2500_nm": 33}, "ground_state": {"method": "r²SCAN", "program": "dft", "energy_above_hull_meV_per_atom": 64, "magnetic_order": "antiferromagnetic"}, "notes_on_the_results": {"notes": ["The free electrons' plasma energy is 2.89 eV (3.3 across c and 1.8 along c). The plasmon is given for light polarised across c, where the crystal conducts best. That polarisation's ε₁ first rises through zero at 0.62 eV, but with an ε₂ of 28 that is too damped to count as a plasmon. The lowest zero that is sharp, or has little loss, is the plasmon at 10.76 eV. By axis, the lowest plasmons are: none under 8 eV (a zero at 0.62 eV is too damped) across c and 6.50 eV (a zero at 0.13 eV is too damped) along c.", "Up to 8 eV, the mean ε₂ of the transitions between bands has a local peak of 5.6 at 6.9 eV. For light polarised across c, the ε₂ of the transitions between bands is already over 1 at 0.3 eV, the lowest energy that is looked at, so no onset is given. A clear window, in which it stays under 1 just above the plasmon, is looked for only where the plasmon lies under 5 eV.", "At 633 nm, depending on the polarisation, it reflects 57% across c and 61% along c, a contrast of 4 points.", "The absorption of a small sphere of it in water has no strong, clear peak between 0.5 and 5 eV, but rises to 54 μm² per μm³ by 5 eV. The sphere's plasmon needs ε₁ near −3.5 and a small ε₂.", "From 3.43 eV to 4.77 eV, ε₁ is negative for one polarisation and positive for another, and that is the widest of several such stretches. But to count as hyperbolic it has to be larger in size than ε₂ in both, and no such range is 0.05 eV wide. Within that stretch it comes nearest at 3.56 eV, where ε is 1.7 + 11i across c and −2.0 + 14i along c."]}, "run_times": {"this_property": ["r²SCAN single point with independent-particle optics (10 atoms, 512 k-points, 128-point k-mesh for the optics, 154 bands, k·p interpolation between the k-points, spin-polarised): 2.7 min on 4 vCPUs (AMD EPYC)."]}}